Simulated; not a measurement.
{"film": "CoSi2", "face": "CoSi₂(110)", "precursor": "CoCl2", "co_reactants": ["SiCl4", "H2"], "about": "A calculated cycle of thermal atomic layer deposition (ALD), in growth on one face of the film itself, so it says nothing of nucleation on another material. Its values are calculated, and use a measurement only where they say so. The precursor and the process may never have been tried, and volatility wasn't calculated. * marks an adsorbed species, (g) a gas and (s) a solid. Formulas show which atoms are joined, and no multiple bonds.", "caveat": "In rev-vdW-DF2's tests of this slab with Cl, CO and an adatom, a finer k-mesh than the energies' moved an energy of adsorption by up to 0.03 eV (1.8%), a wider cell (where the site was the same) by 0.02 eV (1.3%), and more held layers by 0.03 eV (1.8%), where the percentages are of those energies' mean size.", "series": ["Thermal ALD on CoSi₂(110) with SiCl4 and then H2, in which the metal's precursor changes", "Thermal ALD on CoSi₂(110) from CoCl2, in which the co-reactant changes", "Thermal ALD from CoCl2 and SiCl4 and then H2, in which the film or its face changes"], "conditions": "CoCl2 at 10 Pa for 2 s, then SiCl4 at 100 Pa for 10 s, then H2 at 100 Pa for 10 s, each followed by 5 s in vacuum. Single CoCl2 units are in equilibrium with larger molecules, which are taken to land as such units with no barrier.", "method": {"slab": "The slab was cut from the crystal at rev-vdW-DF2's lattice (a = 5.349 Å), and is 7.6 Å thick, with its lowest 60% of atoms held and Co and Si outermost. In rev-vdW-DF2 its surface energy is 16% above that of the lowest face that was tried, (111), at chemical potentials midway between those of the film's equilibria with its two neighbouring solids.", "dft": "Plane-wave PAW DFT in our DFT code. Each adsorbed fragment and each step was calculated alone on a slab about 11 to 14 Å wide. Learned potentials proposed poses and paths, and rev-vdW-DF2 gave the structures and the adsorbates' harmonic vibrations. r²SCAN+rVV10, optB88-vdW and RPBE are single points on those. optB88-vdW is close kin to rev-vdW-DF2, so their agreement shows little. RPBE has no dispersion, and can leave a molecule unbound on those structures, which acts as a false barrier to its landing, so its kinetics means little for bulky precursors.", "network": "The steps were listed by rule: the loss of each ligand, the scissions of small fragments, chosen transfers of H and of ligands, and the ways to volatile products. A step outside that list may be faster. A metal complex or silane that any of our cycles doses is taken only in the pose in which it lands, even where a step makes it on the face. Some have a form that is lower by 0.2 to about 2 eV, so such a step can be far too slow.", "rates": "Harmonic transition-state theory, on the adsorbates' own modes less a saddle's lowest, with those under 50 cm⁻¹ raised to that, and ideal gases with their full entropy. There's no tunnelling, and equivalent paths count once. Diffusion and a molecule's landing in its adsorbed state are assumed to have no barrier. An atom joins or leaves a solid, with no barrier, as a bare adatom. On a flat face a lone one usually lies well above the solid, so the last ligand may leave more easily at a real step or island. A metal atom can also do so with one of the face's O, as at a kink, and in a further run with one halogen. Either can give etching, which may or may not be real. Where DFT's layers of a compound film's own elements, or of Al or Zn, gather into islands, atoms also pass straight between those and the solids, which can speed etching as well as growth, though a step's values are a lone adatom's. Other atoms first have to leave theirs.", "simulation": "Our own mean-field rate equations, with 15 sites a nm² and nothing fitted to measurements, ran from the clean face for up to 100 cycles. Residues can go on building up for thousands, so even a growth that isn't marked as still changing may later fall, or stop. By-products never return, one with a metal, Si or B but no C or H leaves no faster than its vapour pressure in that functional allows (where it isn't also a reactant, and the calculated solids and 100 Pa of O2 can make it up; RPBE's is often many powers of ten above the others', and can give false etching), and the face keeps its structure. In a cycle, residues stay on top and block the face, and a solid that their chemical potentials favour is only noted. The precursor was also run by itself, on the steps that all its cycles on this face share, and once more with its metal's carbides, nitrides, oxides and phosphides free to grow and one atomic layer of the film within reach. Any carbon of its own can also become graphite, with no barrier, in a third such run, and in no other. In those three its own O, and its N except on a nitride, are crowded as its other fragments are. No other solid has a surface of its own, so the model can miss the growth of an oxide that ends a real window. The cycles ended sooner only where they repeated exactly, or were very slow to integrate. Any others are marked as still changing if their deposit varied by over 5% plus 0.005 atoms a nm² in the last 30, unless they swing. A swing's mean can depend on the time steps. The metal and each calculated compound of the film's two elements can grow, with no barrier to nucleation or to mixing, though a bare metal atom reaches a compound only through its pure solid, and one atomic layer of the earlier film can react in each cycle, or in the whole of a reactant's run by itself. Many windows rest on that depth. Si or B that nothing takes up stays adsorbed, so its dose limits itself by assumption. Bare foreign adatoms that are under 1e-20 a site name no solid, unless the face also holds islands of them, or bare carbon chains.", "crowding": "A fragment's binding weakens as in DFT's layers of it, or of one with the same two or more atoms other than H, and steeply beyond the densest, which a small cell can make too sharp for a large ligand. Any other, and NH3, is raised by the layer's spreading pressure times its van der Waals footprint, and if it's volatile by at most its binding. Any attraction in DFT's layers is left out, unless single atoms gather into islands. A gas with a calculated vapour pressure counts as volatile above 1e-4 Pa, a sharp switch that can itself start or stop the growth. Only this cycle's own layers lend their curves, so another cycle on this face may crowd the same fragment differently. A molecule that may lie on top of the layer takes almost no room, so one that evaporates slowly can pile up past a layer. A metal complex's saddle is raised as its reactants are, and any other by the mean of its two sides. There are no hydrogen bonds between unlike species, so NH3 and H2O are hindered too much. In 5678 of our rev-vdW-DF2 calculations of a fragment or a saddle in a layer of another, made after this rule was chosen, the mean rise was 0.52 eV, and 0.80 eV by this rule, whose mean error was 0.50 eV (77% of the rises' mean size). 40% of those layers were of O, CO, Cl or F, and 75% on pure metals. A full layer can jam, since a step's products need their whole size in it, which can give a false lack of growth. Growth can be very sensitive to those sizes: making one residue 7% smaller cut one cycle's a hundredfold, and giving fragments that differ only in H their own sizes, in place of one, moved some onsets by over 200 K, in several functionals alike. The model also assumes that H crowds only H, that bare metal atoms crowd only each other, that a co-reactant's own O, N, halogen, Si, B, Al or Zn species crowd only each other (but for O beside a halide or oxide precursor), and that all the rest crowd each other. In DFT's layers those groups do crowd each other. The assumption stands in for a real layer's defects and for reactions on top of it, so the groups' amounts can add up to more than a real face holds. One further run has a single group."}, "checks_against_measurements": ["This model missed our pass mark against published processes (70% of each outcome right, and temperatures within 50 K, better than guessing their median and 75% in order). So did an earlier version, whose cases guided its changes. It ran at its own doses, on flat faces, and is fitted to no case, but wasn't built blind to any. Growth counted, self-limited or not, at any temperature that the paper tried, unless one foreign solid stayed favoured. The figures are rev-vdW-DF2's. Its new cases are too few for a pass. Of 6 processes that grew the metal, it grew it in 3, but all of those are just old cases with one more dose. In 6 that grew an oxide or a nitride, it grew no metal, but nothing else either. For 7 precursors, its temperatures of decomposition were a mean 219 K from the published ones (42% of the absolute temperature; +162 K with its sign), or 120 K (23%; +40 K) if their carbon can become graphite, against 85 K for guessing their median. Many of the published ones are only upper bounds, and one is disputed. On the old cases, which are no test of the changes, it grew the metal in 19 of the 24 that did (RPBE in 4, and rev-vdW-DF2 in 2 if every adsorbate crowds every other), and wrongly in 3 of the 11 that didn't. It was off by 78 K (16%; +58 K) in 18 lowest reported temperatures of growth, against 47 K for guessing, and by 267 K (50%; +255 K) in 8 of decomposition, or 126 K (24%; +37 K) with graphite, against 86 K. Temperatures outside 50 to 650 °C count as those ends, and without graphite 9 of the 15 precursors didn't decompose below 650 °C. Most of the processes that grew the metal burn the ligands of Ru, Rh or Ir, and none confirms the model's growth from a chloride, or of a silicide or an aluminide.", "The model also missed our pass mark on published processes for Co, Cu, Ni, Pt, W and four nitrides, with no silicide or aluminide among them. They were listed beforehand, but the model was then changed after runs on closely related cycles, and a few weren't calculated. In rev-vdW-DF2 it grew the metal in 13 of 15 that did (7 if every adsorbate crowds every other, and 4 in RPBE), though two of those were only a Cu precursor's own decomposition. The count stayed at 13 until more of nitrogen's steps were added, which made it 14, but that came after these results had been seen, so the gain is no test. It grew the metal in just 2 of 12 more that had been set aside as poorer tests. It grew a conducting nitride in 2 of 10 that did, and only from 450 °C. Of 28 that gave an oxide, another nitride or nothing, it wrongly grew the conductor in 11 (4 with that crowding), and nothing in 14. With O₂ or O₃ as the only co-reactant, all 12 processes of Co, Cu, Ni and W really gave oxides, but it gave the metal in 7. It was off by a mean 122 K (23% of the absolute temperature; +89 K with its sign) in 11 lowest reported temperatures of growth, most of all on the nitrides, against 79 K for guessing their median. In 11 temperatures of decomposition, many only bounds and none on Cu or Ni, it was off by 264 K (51%; +264 K), or 135 K (26%; +84 K) with graphite, against 66 K. Those figures count as 650 °C the 2 that didn't grow below that, and the 7 that didn't decompose (1 with graphite).", "Against the tabulated enthalpies of 26 whole reactions of 12 precursors (halides, carbonyls and RuO₄), for each molecule of precursor, the mean absolute error was 1.57 eV (47% of the mean size) in rev-vdW-DF2, 1.59 (47%) in r²SCAN+rVV10, 1.94 (57%) in optB88-vdW and 1.76 (52%) in RPBE. Every one was too far uphill in every method, so the methods' spread doesn't show this error. VASP repeated three of them in all but RPBE, and was a further 0.05 to 0.36 eV uphill (2% to 13% of the error). In rev-vdW-DF2, 93 differences between them of over 0.3 eV (5.1 on average) were 15% off, and 95% had the right sign. So rev-vdW-DF2 missed our pass mark (0.5 eV and 15%). For 3 that burn two precursors' ligands, the mean absolute error was 5.53 eV (8.9% of the mean size) in rev-vdW-DF2, 4.46 (7.1%) in r²SCAN+rVV10, 5.67 (9.1%) in optB88-vdW and 4.88 (7.8%) in RPBE. So rev-vdW-DF2 missed our pass mark (the same).", "Against 15 barriers of small molecules on Ru, Rh, Ir and NiAl, derived from measurements (three are those of functionals that match molecular beams, one of them RPBE), the mean absolute error was 0.41 eV (46% of the mean size) in rev-vdW-DF2, 0.50 (55%) in r²SCAN+rVV10, 0.35 (39%) in optB88-vdW and 0.16 (18%) in RPBE. On average rev-vdW-DF2 put the 7 from the gas 0.56 eV (77%) too low, the 5 splittings on the surface 0.29 eV (31%) too low and the 3 recombinations 0.28 eV (22%) too high. In rev-vdW-DF2, 29 differences between them of over 0.2 eV (0.87 on average) were 58% off, and 86% had the right sign. So rev-vdW-DF2 missed our pass mark (0.2 eV and 25%, with differences under 50% off and 85% right in sign). RPBE met it. Trends between faces are barely tested. No measured case had a halogen, a precursor or a large ligand, or was on Mo or a silicide.", "Against 9 binding energies of H, O and small molecules on Ru, Rh and Ir, derived from measurements, the mean absolute error was 0.33 eV (29% of the mean size) in rev-vdW-DF2, 0.49 (43%) in r²SCAN+rVV10, 0.33 (29%) in optB88-vdW and 0.29 (25%) in RPBE. In rev-vdW-DF2, all of them were too strong. RPBE's error is mostly that of NH₃ and two alkanes, which it binds too weakly or not at all. In rev-vdW-DF2, 7 differences between them of over 0.2 eV (0.61 on average) were 25% off, and 100% had the right sign. So rev-vdW-DF2 missed our pass mark (0.2 eV and 25%, with differences under 50% off and 85% right in sign). Trends between faces are barely tested. No measured case had a halogen, a precursor or a large ligand, or was on Mo or a compound."], "this_network": {"fragments": 23, "steps": {"with a saddle": 28, "with no saddle on their lowest proposed path": 1, "dropped, since a fragment of theirs falls apart by itself": 2}, "layers": 7}, "how_steps_are_given": "Each functional's list is the reaction energy and the barrier (electronic, in eV), and log10 of the rate constant per second at 200, 300 and 400 °C. All are for the bare face, and count from reactants that lie apart, so crowding changes them. A rate is the constant times each reactant's coverage, and a landing's is for one site at its dose's pressure. The bonds and the prefactor are rev-vdW-DF2's, and the prefactor goes with the electronic barrier at 300 °C. The lists of fastest steps rank only scissions, chosen transfers and desorption, and not additions or most other reverse steps, which may be faster.", "cycle": {"simulation": "rev-vdW-DF2's at 150 °C", "outcome": "self-limited growth, off the film's composition", "its last cycle's balance for each Co atom, to two figures, without traces but with side reactions, which an endless supply of gas can make huge": "0.55 [CoCl2]2(g) + H2(g) → Co(s) + 0.1 CoCl2(g) + 2 HCl(g)", "route": "One closed route along that cycle's net flows, for one unit of Co. Others run beside it, so its net reaction needn't be the balance. On balance this route takes up no SiCl4.", "net": {"reaction": "1/2 [CoCl2]2(g) + H2(g) → Co(s) + 2 HCl(g)", "electronic energy, and free energy at 200, 300 and 400 °C with each gas at 1 bar, in eV": {"rev-vdW-DF2": [-0.72, -0.91, -0.95, -0.99], "r²SCAN+rVV10": [-0.2, -0.38, -0.43, -0.46], "optB88-vdW": [-0.54, -0.73, -0.77, -0.81], "RPBE": [-0.4, -0.59, -0.63, -0.67]}, "agreement": "The functionals agree on the sign at 300 °C, where they differ by up to 0.52 eV, or 75% of its mean size.", "by_other_methods": {"about": "Enthalpy at 298 K, partly from measurement. The gases and the solid's free atoms are in each method, in Gaussians, with rev-vdW-DF2's vibrations. The atoms condense by their elements' measured enthalpies of sublimation (CRC Handbook, 2000), and a compound forms from its elements in rev-vdW-DF2. It has no spin–orbit coupling, whose lowering of a heavy atom would put deposition further downhill. No rate or simulation uses it. Against the tabulated enthalpies of 12 reductions of gaseous halides and oxides by H₂, the mean absolute error was 0.46 eV (20% of the mean size) in ωB97M-V, 0.55 (23%) in ωB97M(2) and 0.35 (15%) in CCSD(T). So ωB97M-V missed our pass mark (0.5 eV and 15%). On the 26 reactions by which the slabs' methods were checked, the mean absolute error was 0.72 eV (21% of the mean size) in ωB97M-V, 0.85 (25%) in ωB97M(2) and 0.32 (9.4%) in CCSD(T). On the 3 that burn ligands, the mean absolute error was 1.68 eV (2.7% of the mean size) in ωB97M-V, 1.68 (2.7%) in ωB97M(2) and 0.32 (2.1%) in CCSD(T) (on the 1 that gave a value). No scored case had Rh or Ir. The double hybrid ωB97M(2) can break down on Ni and Co complexes: it gives 4.0 eV for Ni(CO)4 → Ni + 4 CO, over twice CCSD(T)'s 1.9. No scored case had Co.", "enthalpy_at_25_°C_eV": {"ωB97M-V": -0.28, "ωB97M(2)": -0.16}}}, "doses": [{"dose": "CoCl2", "sum": "1/2 [CoCl2]2(g) → Co(s) + 2 Cl*", "steps": [{"step": "[CoCl2]2(g) → 2 CoCl2*", "times": "1/2", "rev-vdW-DF2": [-5.48, 0.0, 3.7, 3.6, 3.3], "r²SCAN+rVV10": [-4.46, 0.0, 3.7, 3.5, 2.7], "optB88-vdW": [-5.31, 0.0, 3.7, 3.6, 3.1], "RPBE": [-3.5, 0.0, 3.1, 1.4, 0.1]}, {"step": "CoCl2* → CoCl* + Cl*", "rev-vdW-DF2": [-0.86, 0.24, 11.1, 11.6, 11.9], "r²SCAN+rVV10": [-1.0, 0.1, 12.6, 12.8, 12.9], "optB88-vdW": [-0.68, 0.35, 10.0, 10.6, 11.1], "RPBE": [-0.76, 0.34, 10.1, 10.7, 11.2], "bonds_at_the_saddle": "Co–Cl 2.44 Å", "log10_prefactor": 13.7}, {"step": "CoCl* → Co* + Cl*", "rev-vdW-DF2": [-0.51, 0.05, 11.8, 11.8, 11.9], "r²SCAN+rVV10": [-0.54, 0.11, 11.1, 11.3, 11.4], "optB88-vdW": [-0.54, 0.0, 12.3, 12.3, 12.3], "RPBE": [-0.55, 0.0, 12.5, 12.5, 12.4], "bonds_at_the_saddle": "Co–Cl 2.80 Å", "log10_prefactor": 12.3}, {"step": "Co* → Co(s)", "reaction_energy_eV": {"rev-vdW-DF2": 1.18, "r²SCAN+rVV10": 1.08, "optB88-vdW": 1.07, "RPBE": 1.26}}]}, {"dose": "H2", "sum": "H2(g) + 2 Cl* → 2 HCl(g)", "steps": [{"step": "H2(g) → H2*", "rev-vdW-DF2": [-0.39, 0.0, 5.8, 5.7, 5.7], "r²SCAN+rVV10": [-0.52, 0.0, 5.8, 5.7, 5.7], "optB88-vdW": [-0.36, 0.0, 5.8, 5.7, 5.7], "RPBE": [-0.22, 0.0, 5.7, 5.5, 5.3]}, {"step": "H2* → 2 H*", "rev-vdW-DF2": [-0.13, 0.21, 12.0, 12.3, 12.5], "r²SCAN+rVV10": [-0.29, 0.2, 12.2, 12.5, 12.7], "optB88-vdW": [-0.09, 0.25, 11.7, 12.0, 12.3], "RPBE": [-0.07, 0.24, 11.8, 12.1, 12.3], "bonds_at_the_saddle": "H–H 1.38 Å", "log10_prefactor": 14.2}, {"step": "CoCl* + H* → Co* + HCl*", "times": "2", "rev-vdW-DF2": [0.58, 0.74, 5.7, 7.0, 7.9], "r²SCAN+rVV10": [0.77, 0.93, 3.7, 5.3, 6.5], "optB88-vdW": [0.51, 0.71, 6.0, 7.3, 8.1], "RPBE": [0.37, 0.59, 7.3, 8.3, 9.0], "bonds_at_the_saddle": "Co–Cl 3.96 Å, Cl–H 1.55 Å", "log10_prefactor": 13.5}, {"step": "HCl* → HCl(g)", "times": "2", "rev-vdW-DF2": [0.28, 0.28, 11.7, 12.0, 12.2], "r²SCAN+rVV10": [0.34, 0.34, 10.9, 11.4, 11.7], "optB88-vdW": [0.31, 0.31, 11.3, 11.7, 12.0], "RPBE": [-0.08, 0.0, 13.0, 13.1, 13.1], "log10_prefactor": 14.4}, {"step": "Co* + Cl* → CoCl*", "times": "2", "rev-vdW-DF2": [0.51, 0.56, 6.9, 8.0, 8.7], "r²SCAN+rVV10": [0.54, 0.65, 6.0, 7.2, 8.0], "optB88-vdW": [0.54, 0.54, 7.1, 8.1, 8.8], "RPBE": [0.55, 0.55, 7.2, 8.2, 8.9], "bonds_at_the_saddle": "Co–Cl 2.80 Å", "log10_prefactor": 12.9}]}]}, "competing_reactions": {"fastest_steps_of_each_reactant_and_ligand": {"CoCl2*": [{"step": "CoCl2* → CoCl* + Cl*", "values": "as above"}, {"step": "CoCl2* + Si* → CoCl* + SiCl*", "note": "Its top is the highest of several saddles.", "rev-vdW-DF2": [-1.29, 0.44, 8.3, 9.1, 9.6], "r²SCAN+rVV10": [-1.47, 0.61, 6.4, 7.5, 8.3], "optB88-vdW": [-1.0, 0.42, 8.5, 9.2, 9.8], "RPBE": [-1.36, 0.44, 8.2, 9.0, 9.6], "bonds_at_the_saddle": "Co–Cl 2.17 Å, Cl–Si 2.92 Å", "log10_prefactor": 12.9}, {"step": "CoCl2* + H* → CoCl* + HCl*", "rev-vdW-DF2": [0.23, -2.9, 0.3, 2.6], "r²SCAN+rVV10": [0.31, 1.67, -2.6, 0.6, 2.8], "optB88-vdW": [0.37, 1.64, -2.3, 0.8, 3.0], "RPBE": [0.16, 1.25, 1.9, 4.3, 6.0], "bonds_at_the_saddle": "Co–Cl 3.73 Å, Cl–H 1.30 Å", "log10_prefactor": 15.3}, {"step": "CoCl2* → CoCl2(g)", "rev-vdW-DF2": [3.52, 3.52, -18.9, -12.5, -8.1], "r²SCAN+rVV10": [2.94, 2.94, -12.7, -7.4, -3.7], "optB88-vdW": [3.4, 3.4, -17.6, -11.5, -7.2], "RPBE": [2.27, 2.27, -5.7, -1.6, 1.2], "log10_prefactor": 18.4}], "SiCl4*": [{"step": "SiCl4* → SiCl4(g)", "rev-vdW-DF2": [0.42, 0.42, 11.8, 12.4, 12.7], "r²SCAN+rVV10": [0.51, 0.51, 10.9, 11.6, 12.1], "optB88-vdW": [0.53, 0.53, 10.6, 11.4, 11.9], "RPBE": [-0.26, 0.0, 13.0, 13.1, 13.1], "log10_prefactor": 16.1}, {"step": "SiCl4* → SiCl3* + Cl*", "rev-vdW-DF2": [-0.99, 0.47, 7.2, 8.1, 8.7], "r²SCAN+rVV10": [-1.09, 0.6, 5.8, 6.9, 7.7], "optB88-vdW": [-0.89, 0.51, 6.8, 7.8, 8.4], "RPBE": [-0.53, 0.81, 3.6, 5.0, 6.1], "bonds_at_the_saddle": "Si–Cl 2.06 Å", "log10_prefactor": 12.2}], "H2*": [{"step": "H2* → 2 H*", "values": "as above"}, {"step": "H2* → H2(g)", "rev-vdW-DF2": [0.39, 0.39, 11.3, 11.8, 12.2], "r²SCAN+rVV10": [0.52, 0.52, 9.9, 10.7, 11.2], "optB88-vdW": [0.36, 0.36, 11.6, 12.1, 12.4], "RPBE": [0.22, 0.22, 13.0, 13.1, 13.1], "log10_prefactor": 15.3}, {"step": "H2* + Cl* → HCl* + H*", "rev-vdW-DF2": [0.96, 1.17, 1.2, 3.2, 4.6], "r²SCAN+rVV10": [1.02, 1.33, -0.6, 1.8, 3.4], "optB88-vdW": [0.96, 1.17, 1.2, 3.2, 4.6], "RPBE": [0.85, 1.12, 1.6, 3.6, 5.0], "bonds_at_the_saddle": "H–H 0.97 Å, H–Cl 1.62 Å", "log10_prefactor": 13.5}]}, "the_precursor_alone": {"about": "One dose and purge of the precursor on the clean face at 400 °C, in rev-vdW-DF2's simulation.", "gases_given_off_less_taken_up_per_nm2": {"CoCl2(g)": -14, "Cl2(g)": 14, "[CoCl2]2(g)": -11, "SiCl4(g)": 9.7, "SiCl2(g)": 0.32}, "left_on_each_nm2": {"Co*": 5.0, "CoCl*": 4.9, "Cl*": 0.1}, "doubt": "For its gases to leave at 400 °C, the model's crowding has to weaken their binding: Cl2's by at least 1.6 eV. On a real face they may stay, or react in another way.", "one_of_its_routes": "CoCl2(g) → Co(s) + Cl2(g)", "steps": [{"step": "CoCl2(g) → CoCl2*", "rev-vdW-DF2": [-3.52, 0.0, 1.3, 2.7, 3.5], "r²SCAN+rVV10": [-2.94, 0.0, 2.1, 3.2, 3.7], "optB88-vdW": [-3.4, 0.0, 3.0, 3.6], "RPBE": [-2.27, 0.0, 3.7, 3.8, 3.8]}, {"step": "CoCl2* → CoCl* + Cl*", "values": "as above"}, {"step": "CoCl* → Co* + Cl*", "values": "as above"}, {"step": "2 Cl* → Cl2(g)", "note": "No minimum was found for Cl2*, whose pieces stand for it.", "rev-vdW-DF2": [3.93, 3.93, -25.5, -18.3, -13.3], "r²SCAN+rVV10": [4.42, 4.42, -30.7, -22.6, -17.0], "optB88-vdW": [3.95, 3.95, -25.8, -18.6, -13.5], "RPBE": [3.21, 3.21, -17.9, -12.1, -8.0], "log10_prefactor": 16.2}, {"step": "Co* → Co(s)", "values": "as above"}]}, "by_thermodynamics": {"about": "Each reactant's most favourable overall reaction by itself or with the film, whatever its rate, among the calculated solids and this network's gases, by rev-vdW-DF2's free energy at 300 °C.", "CoCl2": {"reaction": "3 CoSi2(s) + [CoCl2]2(g) → 5 CoSi(s) + SiCl4(g)", "electronic energy, and free energy at 200, 300 and 400 °C with each gas at 1 bar, in eV": {"rev-vdW-DF2": [-6.18, -5.7, -5.6, -5.5], "r²SCAN+rVV10": [-4.84, -4.35, -4.26, -4.16], "optB88-vdW": [-5.68, -5.19, -5.1, -5.0], "RPBE": [-5.32, -4.83, -4.74, -4.64]}, "agreement": "The functionals agree on the sign at 300 °C, where they differ by up to 1.34 eV, or 27% of its mean size."}, "SiCl4": "none", "H2": "none"}, "decomposition_in_the_gas": {"method": "Single points in Gaussian bases in our DFT code, on PBE0-D3(BJ) structures, for the single steps that a search with the learned potential OrbMol-v2 found likeliest. Saddles have transition-state theory's rates, and bonds that break without one a ceiling, from rejoining at every collision. The rates are for 10 Pa of the vapour in 100 Pa of N2, and are forward ones alone, so less is lost where the products rejoin. Surfaces, chains and routes of several steps aren't counted, and can be far faster. Against 5 measured rates of silanes' and aluminium alkyls' eliminations at high pressure, the rates were off by a mean factor of 18.1 in ωB97M-V, 19.8 in PBE0-D3(BJ) and 86.0 in r²SCAN-D4. As free-energy barriers, in ωB97M-V, 8 differences between them of over 0.2 eV (0.68 on average) were 29% off, and 100% had the right sign. So ωB97M-V missed our pass mark (tenfold, with differences under 50% off and 85% right in sign). No transition metal's rate was checked, nor the slowing at low pressure. These rates aren't in the simulation.", "CoCl2": {"fastest_at_400_°C": "CoCl2 → CoCl + Cl", "doubts": ["The splitting of Co2Cl4 isn't counted as decomposition. In ωB97M-V, under 0.1% of the formula units in 10 Pa are single CoCl2 at 100 °C, and 99.2% at 400 °C. The total lacks their reactions with each other, and the oligomers' own channels."], "log10 of a ceiling on the calculated channels' forward rate per second at 200, 300 and 400 °C": {"ωB97M-V": [-34.8, -26.1, -20.5], "PBE0-D3(BJ)": [-35.9, -26.8, -21.1], "r²SCAN-D4": [-36.8, -27.6, -21.7], "ωB97M(2)": [-34.3, -25.6, -20.1], "CCSD(T)": [-36.7, -27.6, -21.9]}}, "SiCl4": {"fastest_at_400_°C": "SiCl4 → SiCl3 + Cl", "log10 of a ceiling on the calculated channels' forward rate per second at 200, 300 and 400 °C": {"ωB97M-V": [-33.7, -25.2, -19.3], "PBE0-D3(BJ)": [-31.8, -23.6, -18.0], "r²SCAN-D4": [-31.6, -23.5, -17.9], "ωB97M(2)": [-33.3, -24.9, -19.1], "CCSD(T)": [-32.7, -24.4, -18.6]}}, "H2": {"fastest_at_400_°C": "H2 → 2 H", "log10 of a ceiling on the calculated channels' forward rate per second at 200, 300 and 400 °C": {"ωB97M-V": [-39.8, -31.6, -25.8], "PBE0-D3(BJ)": [-38.0, -30.1, -24.5], "r²SCAN-D4": [-39.4, -31.3, -25.6], "ωB97M(2)": [-39.8, -31.6, -25.8], "CCSD(T)": [-40.2, -31.9, -26.1]}}}}, "simulated_growth": {"about": "Simulated every 25 °C. Growth is the metal's atoms a nm² in the last cycle, and counts from 0.15. It's unlimited, as in chemical vapour deposition, if it's over 30 or if a dose of the precursor by itself still deposits over a quarter as much after 200 to 1,900 s of it, on the shared steps, which lack any traps or routes that this cycle's add. That deposit may then still be changing, by tenfold or more. What one reactant deposits otherwise is named at about that share, and etching is a net loss of the metal. Such rates assume an endless supply of gas. Self-limited growth needn't be saturated, since the cycle may clear the residues that stop a reactant by itself. A window is where growth is self-limited, the metal's share of the deposit is within 9 at.% of the film's, the precursor doesn't go on depositing with its residues, and no foreign solid is named. One is named only if it's favoured at the end of every dose (in unlimited growth, of the precursor's), among the elements and the incomplete set of compounds, nearly all binary, that were calculated. The face also has to hold over one atom a nm² of each of its foreign elements, even if only in whole ligands, so a solid may be favoured within a window too. Of several, the one that gains most for each of its atoms is named, though another may be more stable. All four functionals put every checked deposition from a halide, a carbonyl or RuO4 too far uphill, by about half of its enthalpy's mean size, so a lack of growth, or etching, may be false even where they agree.", "doubt": "For this halide the functionals may err downhill. rev-vdW-DF2's enthalpy of 1/2 [CoCl2]2(g) → Co(s) + Cl2(g) at 25 °C is 0.99 eV, 40% under ωB97M-V's 1.66 (which uses the metal's measured sublimation), and optB88-vdW's is near it. So their growth, above all by the precursor alone, may be false or begin too cold. Any metal from the precursor by itself grows at this compound face's rates, though it would soon cover the face, so such growth may be false. In rev-vdW-DF2 CoCl2's dose is over 10,000 times its vapour pressure at 50 to 225 °C, so it would probably just condense there. The model doesn't let it, so any growth there may be false.", "rev-vdW-DF2": {"outcomes": {"50 to 225 °C": "self-limited growth, off the film's composition", "250 to 275 °C": "unlimited growth, off the film's composition, with solid CoCl2 favoured", "300 to 650 °C": "unlimited growth, off the film's composition"}, "°C": [100, 150, 200, 250, 300, 350, 400], "Co in a cycle": [2.3, 1.8, 0.9, 0.5, 1.3, 5.1, 15], "Si in a cycle": [0, 0, 0, 0, 0, 0, 0], "Co from the precursor alone": [0.0058, 0, 0.02, 0.19, 1.2, 5.0, 14]}, "r²SCAN+rVV10": {"outcomes": {"50 °C": "no growth of CoSi2, with solid CoCl2 favoured", "75 to 450 °C": "self-limited growth, off the film's composition", "475 to 575 °C": "self-limited growth, off the film's composition; a dose converts or removes nearly all of the main solid within reach, so the amounts may depend on that assumed depth", "600 to 650 °C": "etching; a dose converts or removes nearly all of the main solid within reach, so the amounts may depend on that assumed depth"}, "°C": [100, 150, 200, 250, 300, 350, 400], "Co in a cycle": [2.6, 2.2, 1.5, 0.72, 0.4, 0.29, 0.61], "Si in a cycle": [0, 0, 0, 0, 0, 0, 0.034], "Co from the precursor alone": [0, 0.008, 0, 0, 0, 0, 0], "still_changing_in_the_last_cycle": "50 °C", "at_50_°C_where_the_cycles_give_no_growth": {"left_on_each_nm2": {"Cl*": 9.6, "Co*": 5.0, "SiCl3*": 2.5, "CoCl*": 0.17}, "most_limiting_step": "CoCl* + H* → Co* + HCl*, in the dose and purge of H2. Its barrier on the bare face is 0.93 eV. Made ten times faster both ways, it raises the growth a few cycles later from 0.085 to 2.4, the most of 4 tried that pile up no residue. Over the last 20 of 200 more cycles the mean growth is 2.4 with that haste, and 0.087 without. It makes a bare adatom, which real growth may not need."}}, "optB88-vdW": {"outcomes": {"50 to 275 °C": "self-limited growth, off the film's composition", "300 to 525 °C": "unlimited growth, off the film's composition", "550 °C": "etching", "575 to 650 °C": "etching; a dose converts or removes nearly all of the main solid within reach, so the amounts may depend on that assumed depth"}, "°C": [100, 150, 200, 250, 300, 350, 400], "Co in a cycle": [2.4, 2.0, 1.1, 0.43, 0.24, 0.65, 2.1], "Si in a cycle": [0, 0, 0, 0, 0, 0, 0], "Co from the precursor alone": [0, 0, 0, 0.0095, 0.072, 0.36, 1.1]}, "RPBE": {"outcomes": {"50 to 350 °C": "no growth of CoSi2", "375 to 650 °C": "self-limited growth, off the film's composition"}, "°C": [100, 150, 200, 250, 300, 350, 400], "Co in a cycle": [0.0098, 0.0067, 0.0076, 0.032, 0.013, 0.086, 0.52], "Si in a cycle": [0, 0, 0, -0.013, 0, 0, 0], "Co from the precursor alone": [0, 0, 0, 0.024, 0, 0, 0], "earlier_cycles_that_did_grow_where_the_last_doesn't,_if_ten_or_more": {"175 °C": 12, "300 °C": 18}, "at_350_°C_where_the_cycles_give_no_growth": {"left_on_each_nm2": {"Co*": 5.0, "CoCl*": 4.8}, "most_limiting_step": "CoCl* + H* → Co* + HCl*, in the dose and purge of H2. Its barrier on the bare face is 0.59 eV. Made ten times faster both ways, it raises the growth a few cycles later from 0.086 to 0.22, the most of 3 tried that pile up no residue. Over the last 20 of 200 more cycles the mean growth is 0.22 with that haste, and 0.086 without. It makes a bare adatom, which real growth may not need."}}, "rev-vdW-DF2, if every adsorbate crowds every other": {"50 to 125 °C": "no growth of CoSi2, with solid CoCl2 favoured", "150 to 175 °C": "no growth of CoSi2", "200 to 275 °C": "self-limited growth, off the film's composition", "300 to 650 °C": "unlimited growth, off the film's composition"}, "rev-vdW-DF2, if a metal atom can join or leave the film with one halogen, as at a kink": {"50 to 225 °C": "self-limited growth, off the film's composition", "250 to 275 °C": "unlimited growth, off the film's composition, with solid CoCl2 favoured", "300 to 650 °C": "unlimited growth, off the film's composition"}}, "one_simulated_cycle": {"about": "Cycle 15 of rev-vdW-DF2's simulation at 150 °C, on each nm². Only the largest amounts are given.", "doses": [{"dose": "CoCl2", "gases_given_off_less_taken_up": {"[CoCl2]2(g)": -1.0, "CoCl2(g)": 0.1}, "left_after_its_purge": {"Cl*": 7.8, "Co*": 5.0, "CoCl*": 1.1}, "change_in_solids": {"Co(s)": 5.8}}, {"dose": "SiCl4", "gases_given_off_less_taken_up": {"CoCl2(g)": 0.086, "[CoCl2]2(g)": 0.029}, "left_after_its_purge": {"Cl*": 7.2, "Co*": 5.0, "CoCl*": 1.4}, "change_in_solids": {"Co(s)": -0.44}}, {"dose": "H2", "gases_given_off_less_taken_up": {"HCl(g)": 3.6, "H2(g)": -1.8}, "left_after_its_purge": {"Co*": 5.0, "CoCl*": 5.0}, "change_in_solids": {"Co(s)": -3.6}}]}, "simulated_window_up_to_400_°C": {"rev-vdW-DF2": "none", "r²SCAN+rVV10": "none", "optB88-vdW": "none", "RPBE": "none", "agreement": "No functional has one.", "rev-vdW-DF2, if every adsorbate crowds every other": "none", "rev-vdW-DF2, if a metal atom can join or leave the film with one halogen, as at a kink": "none", "self-limited growth, without the window's other conditions": {"rev-vdW-DF2": "50 to 225 °C", "r²SCAN+rVV10": "75 to 400 °C", "optB88-vdW": "50 to 275 °C", "RPBE": "375 to 400 °C"}}}